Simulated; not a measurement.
{"formula": "V6NiIr5", "space_group": "P2/m", "property": "magnetic ground state among collinear orders", "method": {"name": "r²SCAN", "program": "dft", "known_error": "On metals of V to Ni other than oxides and halides in our tests, it told rightly whether a magnet has a net moment or is an antiferromagnet in 82 of 96, made strong magnets' net moments 14% too large on average, and gave moments to 13 of 22 that have no magnetic order. Its competing phases and elements may have used any of our builds. Put on one zero, their energies agreed within 0.13 meV per atom in nine of ten, but about one magnetic run in fifty ended in another state."}, "notes": ["The moments are spins alone, and a site's is that within a sphere whose radius is about 0.4 of its atom's shortest bond.", "A label such as V1 counts that element's sites, in the structure's order.", "The values with spin–orbit coupling rest on a further run, with no atom moved and the spins started along c. All the others leave it out.", "Plain r²SCAN's moments in the antiferromagnetic metals that we tested were about right where the measured ones are large, but 1 to 2 μB too high where those are about 2 μB or less. Plain r²SCAN also gives moments, small or large, to many metals that have no magnetic order."], "caution": "Some of these results are doubtful; see the notes after them.", "structure": {"cell": {"a": 4.534, "b": 5.456, "c": 6.523, "beta": 92.81}, "sites": [["V", "2i", 0, 0.2473, 0], ["V", "4o", 0.3393, 0.2474, 0.6658], ["Ni", "1d", 0.5, 0, 0], ["Ir", "1e", 0.5, 0.5, 0], ["Ir", "2m", 0.1645, 0, 0.3252], ["Ir", "2n", 0.1674, 0.5, 0.3339]], "relaxed_in": "r²SCAN", "starting_structure": "a calculated one from the Alexandria database"}, "values": {"magnetic_order": "antiferromagnetic", "kind_of_order_is_decided_in_this_method": true, "net_moment_μB_per_formula_unit": 0.0, "site_moments_μB": {"V1": [0.78, -0.78], "V2": [0.53, -0.53], "Ni": [0.09, -0.09]}, "with_spin_orbit": {"sizes_of_spin_moments_μB": {"V": {"from": 0.53, "to": 0.76}}}, "without_it_on_the_same_k_points": {"sizes_of_spin_moments_μB": {"V": {"from": 0.53, "to": 0.77}}}, "list_of_orders": [{"order": "the ground state's order (spins opposed in none of the V2–V2 pairs at 2.64 Å, none of the V1–V1 pairs at 2.71 Å, none of the V2–V2 pairs at 2.72 Å, all of the V1–V2 pairs at 2.74 Å, all of the V2–V2 pairs at 2.74 Å, all of the V1–V1 pairs at 2.75 Å and all of the V1–V2 pairs at 3.61 Å)", "energy_meV_per_magnetic_atom": -5.0}, {"order": "spins opposed in none of the V2–V2 pairs at 2.64 Å, all of the V1–V1 pairs at 2.71 Å, all of the V2–V2 pairs at 2.72 Å, all of the V1–V2 pairs at 2.74 Å, none of the V2–V2 pairs at 2.74 Å, none of the V1–V1 pairs at 2.75 Å and all of the V1–V2 pairs at 3.61 Å", "energy_meV_per_magnetic_atom": -3.3}, {"order": "spins opposed in none of the V2–V2 pairs at 2.64 Å, none of the V1–V1 pairs at 2.71 Å, none of the V2–V2 pairs at 2.72 Å, all of the V1–V2 pairs at 2.74 Å, all of the V2–V2 pairs at 2.74 Å, all of the V1–V1 pairs at 2.75 Å and none of the V1–V2 pairs at 3.61 Å", "energy_meV_per_magnetic_atom": -2.8}, {"order": "spins opposed in all of the V2–V2 pairs at 2.64 Å, none of the V1–V1 pairs at 2.71 Å, none of the V2–V2 pairs at 2.72 Å, all of the V1–V2 pairs at 2.74 Å, all of the V2–V2 pairs at 2.74 Å, all of the V1–V1 pairs at 2.75 Å and none of the V1–V2 pairs at 3.61 Å (0.5 μB on V)", "energy_meV_per_magnetic_atom": -0.9}, {"order": "spins opposed in none of the V2–V2 pairs at 2.64 Å, none of the V1–V1 pairs at 2.71 Å, none of the V2–V2 pairs at 2.72 Å, all of the V1–V2 pairs at 2.74 Å, none of the V2–V2 pairs at 2.74 Å, none of the V1–V1 pairs at 2.75 Å and all of the V1–V2 pairs at 3.61 Å", "energy_meV_per_magnetic_atom": 0}]}, "ground_state": {"method": "r²SCAN", "program": "dft", "energy_above_hull_meV_per_atom": 54}, "notes_on_the_results": {"notes": ["By their coarse meshes of k-points, the list's energies can be several meV off.", "Spins are parallel out to 2.70 Å, and opposed in all of the V1–V2 pairs at 2.73 Å and in all of the V2–V2 pairs at 2.76 Å.", "This is the lowest state found from 41 collinear starts. The list's distances and energies, per V, are from rougher runs with fewer k-points, on the structure relaxed from parallel spins. With the two compared states relaxed and with the full k-points, this state lies 6.4 meV per V below the state that parallel spins led to. Some spins of a parallel start turned over by themselves, so there is no relaxed parallel state to compare with. The list leaves out further states, from −2.8 up."]}}